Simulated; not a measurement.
{"formula": "Zn3GeTe2F6", "space_group": "C2", "property": "band gap under pressure", "method": {"name": "r²SCAN, from cells of slightly less and more volume with the shape and atoms relaxed, at 0 K", "program": "dft", "known_error": "In our tests of r²SCAN on nine mostly stiff crystals without moments, the gap's dE/d ln V was on average 1.0 eV from the measured one and its dE/dP 7 meV per GPa, though a soft crystal's error per GPa can be many times that."}, "notes": ["The slopes leave out spin–orbit coupling, which can change them.", "The remaining notes are on the crystal's structure and ground state.", "The gap of a halide in r²SCAN is typically 25 to 35% too narrow, by our tests.", "With spin–orbit coupling a gap in r²SCAN is usually too narrow, so it needn't be nearer the real one than the gap without."], "values": {"gap_slope_with_pressure_meV_per_GPa": 90.1, "gap_slope_with_log_volume_eV": -3.66, "least_direct_gap_slope_with_log_volume_eV": -3.63, "hydrostatic_bulk_modulus_GPa": 40.6}, "structure": {"cell": {"a": 12.852, "b": 7.032, "c": 4.533, "beta": 94.61}, "sites": [["Zn", "2a", 0, 0, 0], ["Zn", "4c", 0.2107, 0.3165, 0.7408], ["Ge", "2b", 0, 0.6191, 0.5], ["Te", "4c", 0.1774, 0.1258, 0.2256], ["F", "4c", 0.0609, 0.8078, 0.7347], ["F", "4c", 0.0611, 0.4366, 0.7352], ["F", "4c", 0.1108, 0.6253, 0.2918]], "relaxed_in": "r²SCAN", "starting_structure": "a calculated one from the Alexandria database"}, "ground_state": {"method": "r²SCAN", "program": "dft", "energy_above_hull_meV_per_atom": 44, "band_gap_eV": 2.43, "band_gap_with_spin_orbit_eV": 2.28, "magnetic_order": "none"}, "notes_on_the_results": {"notes": ["With 2% less and more volume (steps of 0.02 in ln V), and the shape and atoms relaxed, the pressure changes by +0.85 and −0.77 GPa, which is a bulk modulus of 40.6 GPa. Each 1% of volume changes a by 0.56%, b by 0.21% and c by 0.28%, and the angles too.", "The r²SCAN gap changes by +71 meV when squeezed and by −75 meV when stretched, so dE/d ln V is −3.66 eV and dE/dP is 90.1 meV per GPa.", "The least direct gap changes by +71 meV when squeezed and by −74 meV when stretched, so its dE/d ln V is −3.63 eV and its dE/dP is 89.3 meV per GPa."]}, "run_times": {"this_property": ["r²SCAN relaxation in a fixed cell, 7 runs (12 atoms, 192 k-points): from 19 s (3 steps) to 31 s (5 steps) on 16 vCPUs (AMD EPYC), summing to 2.8 min.", "r²SCAN single point with band energies, 3 runs (12 atoms, 48 k-points, bands at 34 k-points): 17 to 21 s each on 4 vCPUs (AMD EPYC), summing to 55 s.", "Together these used 48 vCPU-minutes."]}}